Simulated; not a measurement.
{"subject": "wurtzite CdSe with Br on 2.78% of the Se sites (4.9×10²⁰ cm⁻³)", "series": ["Dopants on 2.78% of the Se sites of wurtzite CdSe (4.9×10²⁰ cm⁻³)", "Br on Se in wurtzite CdSe"], "host": {"name": "wurtzite CdSe", "space_group": "P6_3mc", "conventional_vectors_ang": {"a": [2.158, 3.738, 0.0], "b": [2.158, -3.738, 0.0], "c": [0.0, 0.0, -7.043]}, "about": "Its lattice was relaxed beforehand in our DFT code, with r²SCAN+rVV10.", "conduction_edge_at": "Γ", "valence_edge_at": "Γ"}, "cell": {"about": "One neutral dopant in a periodic cell with the undoped lattice, so the dopants form an ordered array, all of them substitutional, with no pairs, clusters or compensating defects. It doesn't show whether so much can be dissolved, or how much of it would be active in a real sample. In particular, one neutral dopant can't form a negative DX centre by taking another's electron.", "formula": "Cd36Se35Br", "nearest_dopants_apart_ang": 12.9, "vectors_ang": [[6.474, -11.214, 0.0], [-6.474, -11.214, 0.0], [0.0, 0.0, -14.086]]}, "structure": {"method": "r²SCAN in VASP 6.6.1 (our patched build), on a k-mesh of 3×3×3, through Γ, with our own optimiser. PBEsol first relaxed 6 starts with no symmetry in a cell of 72 atoms: the dopant on its site, with its neighbours moved out or in, with a bond broken in either of two ways, and shaken. r²SCAN then relaxed the lowest few there, each with the symmetry that it nearly had, and the best once more with no symmetry and a bond stretched. A form with less symmetry is taken only if it's lower by about 0.03 eV. In r²SCAN, a dopant whose valence differs from the replaced atom's began with a moment, and unless one is given lost it, or was lower without it. A hybrid's own relaxation, which wasn't run, might trap a carrier that this leaves free.", "site": "Se site, beside 4 Cd", "point_group": "3m", "keeps_the_site's_symmetry": true, "dopant's_move_ang": 0.0, "bonds_ang": ["Cd 2.867", "Cd 2.867", "Cd 2.867", "Cd 2.896"], "the_replaced_atom's_bonds_ang": ["Cd 2.641", "Cd 2.641", "Cd 2.641", "Cd 2.646"], "atoms_near_the_dopant_ang": ["Br 0.000 0.000 0.000", "Cd 0.000 2.705 0.950", "Cd -2.343 -1.353 0.950", "Cd 2.343 -1.353 0.950", "Cd 0.000 0.000 -2.896"]}, "lattice_strain": {"method": "r²SCAN in VASP 6.6.1 (our patched build): the doped cell's stress, less the undoped cell's and corrected for the plane waves' cutoff and the forces left on its atoms, over the host's stiffness. This is the strain that would free the cell, to first order, averaged over the dopant's orientations. It includes the free carriers' own effect. The bands below are at the undoped lattice, and the gap's further change is the undoped host's under this strain, in r²SCAN.", "known_error": "Against measured lattices, for 17 dopants in Si, Ge, diamond, GaAs, GaSb and two oxides, the median error in the strain over the dopants' density was 0.25 Å³, or 9%, with every sign right, which passed our check. In those oxides, Nb's in SrTiO₃ was 1% too large, and Sn's in In₂O₃ 37% too small. It has no layered host.", "mean_linear_strain_percent": 0.28, "by_axis_percent": {"across c": 0.24, "along c": 0.362}, "linear_strain_over_the_dopants'_density_ang3": 5.74, "gap's_further_change_eV": -0.022}, "bands": {"method": "Each method is a self-consistent run in VASP 6.6.1 (our patched build) on the structure above, with a Gaussian smearing of 0.08 eV and no spin–orbit coupling. Our own script unfolds its orbitals by projecting them on the host's Bloch states. A doped cell's band edge is where most of the weight of the host's edge state has gone, so the dopant's own states may lie in the gap beyond it. Where the dopant splits degenerate states, an edge or valley is the mean of those that fold onto one k-point of the cell. Changes are from the same cell with no dopant, and an edge's own shift is against the mean potential at the cores of the host's atoms beyond the dopant's neighbours. A share on an atom is that of the weight within all the atoms' spheres. Carriers count as free where over half of their orbital (or 35%, if that gives a whole number of them) lies on the host's few states nearest the edge, or nearly all on its nearest dozen, and the edge itself holds some. Two filled orbitals that share one such state evenly count as one. The plane waves reach 330 eV, with the PAW files Br_GW, Cd_GW and Se_GW. The undoped host's Fermi surface for that many carriers comes from fine k-meshes of its primitive cell, in the same method, at 0 K, and gives the rigid bands' values. The unfolded band's shift and slope at one pair of k-points then give the values with the dopant, and those with the same carriers in a uniform background in its place. Those points lie away from the array's Bragg planes, on HSE06's surface for the nearest of 0.5, 1, 2 or 3 carriers in the cell. An ordered array also slows an orbital just by mixing in the host's states that it folds nearby, as a random alloy wouldn't. So the slope is divided by that which the same mixture of up to 14 of the nearest would have in the rigid bands. The Fermi level and the edges keep the array's repulsion between those states, except among nearly level ones, whose mean is taken. The optical mass is ne²/ε₀ωp², with ωp unscreened, so a measured plasma edge lies lower by about √ε∞. It has no enhancement by phonons. None of these functionals has the carriers' dynamical screening, which narrows a real doped crystal's gap, and only the hybrid has part of their exchange. The absorption edge is the lowest vertical transition that the carriers don't block, whether or not it's allowed, with no excitons or band tails. The band that holds no carriers is taken to shift as its edge does. The array folds host states near the conduction edge onto each other, and the dopant's self-consistent potential mixes them. The scattering potential is the root-mean-square matrix element between those that first become nearly level, about 0.98 eV from the edge and 0.45 Å⁻¹ apart, times the cell's volume. Where a second band is nearly level at the same wavevector, the mean includes the element with it too, which may be zero by symmetry. In the Born approximation the rate of scattering between them goes as its square. It isn't a mobility, and says nothing of scattering between other states. It's left out where the dopant mixes them strongly with further levels.", "known_error": "The masses missed our check against measured plasma energies: for 10 pairs of host and dopant, HSE06's median error was 32%, and the meta-GGAs' 19 to 34%. In HSE06, Mo in In₂O₃ got no mass, and counts as a miss. P in Ge was within 1%, Sn in In₂O₃ about 10% too light, C in GaAs 45% too heavy, and Nb in SrTiO₃ 65% too light. Two labs' masses for Al in ZnO themselves differ by a factor of 1.8. The rise of the absorption edge, or of the Fermi level over the valence edge, missed our check: for 10 donors in oxides and GaN, HSE06's was always above the measured one, by a median of 0.24 eV, or 82%, and the meta-GGAs' by 0.23 to 0.29 eV. It had the right order in 39 of the 41 pairs of one lab's samples that differ by over 0.05 eV. The gap's narrowing by carriers missed our check: for Si in β-Ga₂O₃ and Zn in GaAs, HSE06 gave only about 12% of that inferred from measurements, and the meta-GGAs about 5%. In our tests on F in ZnO and Al in Si, a cutoff of 620 eV with finer grids moved the meta-GGAs' change of gap, Fermi level and mass by at most 1%. For Al in 54 atoms of Si, a finer k-mesh moved HSE06's by 3%, 1% and under 1%. The array's shape matters. For 147 dopants in two shapes of cell, scaled to one concentration, r²SCAN's change of gap differed by a median of 0.012 eV (28% of it), and for one in ten by over 0.04 eV, or more than its own size. Between two shapes of cell, for 120 donors and acceptors in r²SCAN, the dopant's effect on the Fermi level differed by a median of 0.006 eV (2% of its depth), and for one in ten by over 0.04 eV (9%). Its effect on the mass differed by under 4% of the mass for nine in ten.", "HSE06, a screened hybrid": {"k_mesh": "2×2×2, shifted off Γ", "spin": "It was run without spin.", "outcome": "Each dopant gives 1 free electron to the host's conduction band, or 4.9×10²⁰ cm⁻³.", "undoped_gap_eV": 1.556, "gap_change_eV": -0.056, "conduction_edge": {"shift_eV": -0.093, "weight_kept_percent": 100, "on_the_dopant_percent": 0.8}, "valence_edge": {"shift_eV": -0.037, "weight_kept_percent": 95, "on_the_dopant_percent": 0.3}, "free_electrons": {"with_the_dopant": {"fermi_level_above_the_conduction_edge_eV": 1.106, "fermi_level_above_the_valence_edge_eV": 2.605, "absorption_edge's_rise_eV": 1.202, "optical_mass_in_electron_masses": 0.314, "unscreened_plasma_energy_eV": 1.46}, "undoped_in_a_uniform_background": {"gap_change_eV": -0.058, "fermi_level_above_the_conduction_edge_eV": 1.124, "absorption_edge's_rise_eV": 1.219, "optical_mass_in_electron_masses": 0.311, "unscreened_plasma_energy_eV": 1.47}, "undoped_with_rigid_bands": {"fermi_level_above_the_conduction_edge_eV": 1.107, "absorption_edge's_rise_eV": 1.259, "optical_mass_in_electron_masses": 0.314, "optical_mass_by_axis": {"across c": 0.326, "along c": 0.293}, "unscreened_plasma_energy_eV": 1.46, "states_at_the_fermi_level_per_eV_cm3": 1e+21}}, "band_at_the_fermi_surface": {"slope_over_the_undoped_band's": 1.0, "with_only_the_seven_nearest_put_down_to_the_array": 1.0, "with_the_array's_own_slowing": 0.99, "weight_kept_percent": 98, "on_the_dopant_percent": 1.3, "mostly_in_its_shell": "p", "on_the_replaced_atom_when_undoped_percent": 1.5}, "scattering_potential_for_electrons_eV_ang3": 38.0}, "r²SCAN, a meta-GGA": {"k_mesh": "4×4×4, shifted off Γ", "spin": "It was run without spin.", "outcome": "Each dopant gives 1 free electron to the host's conduction band, or 4.9×10²⁰ cm⁻³.", "undoped_gap_eV": 1.12, "gap_change_eV": -0.018, "conduction_edge": {"shift_eV": -0.051, "weight_kept_percent": 100, "on_the_dopant_percent": 0.7}, "valence_edge": {"shift_eV": -0.033, "weight_kept_percent": 95, "on_the_dopant_percent": 0.3}, "free_electrons": {"with_the_dopant": {"fermi_level_above_the_conduction_edge_eV": 1.082, "fermi_level_above_the_valence_edge_eV": 2.185, "absorption_edge's_rise_eV": 1.207, "optical_mass_in_electron_masses": 0.335, "unscreened_plasma_energy_eV": 1.42}, "undoped_in_a_uniform_background": {"gap_change_eV": -0.014, "fermi_level_above_the_conduction_edge_eV": 1.1, "absorption_edge's_rise_eV": 1.229, "optical_mass_in_electron_masses": 0.332, "unscreened_plasma_energy_eV": 1.43}, "undoped_with_rigid_bands": {"fermi_level_above_the_conduction_edge_eV": 1.096, "absorption_edge's_rise_eV": 1.239, "optical_mass_in_electron_masses": 0.332, "optical_mass_by_axis": {"across c": 0.344, "along c": 0.31}, "unscreened_plasma_energy_eV": 1.42, "states_at_the_fermi_level_per_eV_cm3": 1.1e+21}, "rigid_bands'_change_with_spin_orbit_coupling": {"fermi_level's_depth_eV": 0.002, "optical_mass_percent": 0}}, "band_at_the_fermi_surface": {"slope_over_the_undoped_band's": 0.99, "with_only_the_seven_nearest_put_down_to_the_array": 0.99, "with_the_array's_own_slowing": 0.98, "weight_kept_percent": 98, "on_the_dopant_percent": 1.3, "mostly_in_its_shell": "p", "on_the_replaced_atom_when_undoped_percent": 1.5}, "scattering_potential_for_electrons_eV_ang3": 33.0}, "TASK, a meta-GGA made for band gaps": {"k_mesh": "4×4×4, shifted off Γ", "spin": "It was run without spin.", "outcome": "Each dopant gives 1 free electron to the host's conduction band, or 4.9×10²⁰ cm⁻³.", "undoped_gap_eV": 2.083, "gap_change_eV": -0.038, "conduction_edge": {"shift_eV": -0.068, "weight_kept_percent": 100, "on_the_dopant_percent": 0.7}, "valence_edge": {"shift_eV": -0.03, "weight_kept_percent": 94, "on_the_dopant_percent": 0.2}, "free_electrons": {"with_the_dopant": {"fermi_level_above_the_conduction_edge_eV": 0.945, "fermi_level_above_the_valence_edge_eV": 2.99, "absorption_edge's_rise_eV": 1.05, "optical_mass_in_electron_masses": 0.343, "unscreened_plasma_energy_eV": 1.4}, "undoped_in_a_uniform_background": {"gap_change_eV": -0.04, "fermi_level_above_the_conduction_edge_eV": 0.964, "absorption_edge's_rise_eV": 1.067, "optical_mass_in_electron_masses": 0.338, "unscreened_plasma_energy_eV": 1.41}, "undoped_with_rigid_bands": {"fermi_level_above_the_conduction_edge_eV": 0.955, "absorption_edge's_rise_eV": 1.098, "optical_mass_in_electron_masses": 0.34, "optical_mass_by_axis": {"across c": 0.357, "along c": 0.31}, "unscreened_plasma_energy_eV": 1.41, "states_at_the_fermi_level_per_eV_cm3": 1.1e+21}}, "band_at_the_fermi_surface": {"slope_over_the_undoped_band's": 0.99, "with_only_the_seven_nearest_put_down_to_the_array": 0.99, "with_the_array's_own_slowing": 0.98, "weight_kept_percent": 98, "on_the_dopant_percent": 1.1, "mostly_in_its_shell": "s", "on_the_replaced_atom_when_undoped_percent": 1.3}, "scattering_potential_for_electrons_eV_ang3": 49.0}, "LAK, a meta-GGA made for gaps and bonding": {"k_mesh": "4×4×4, shifted off Γ", "spin": "It was run without spin.", "outcome": "Each dopant gives 1 free electron to the host's conduction band, or 4.9×10²⁰ cm⁻³.", "undoped_gap_eV": 1.469, "gap_change_eV": -0.018, "conduction_edge": {"shift_eV": -0.051, "weight_kept_percent": 99, "on_the_dopant_percent": 0.8}, "valence_edge": {"shift_eV": -0.033, "weight_kept_percent": 94, "on_the_dopant_percent": 0.3}, "free_electrons": {"with_the_dopant": {"fermi_level_above_the_conduction_edge_eV": 1.001, "fermi_level_above_the_valence_edge_eV": 2.451, "absorption_edge's_rise_eV": 1.123, "optical_mass_in_electron_masses": 0.34, "unscreened_plasma_energy_eV": 1.41}, "undoped_in_a_uniform_background": {"gap_change_eV": -0.003, "fermi_level_above_the_conduction_edge_eV": 1.017, "absorption_edge's_rise_eV": 1.155, "optical_mass_in_electron_masses": 0.337, "unscreened_plasma_energy_eV": 1.41}, "undoped_with_rigid_bands": {"fermi_level_above_the_conduction_edge_eV": 1.016, "absorption_edge's_rise_eV": 1.157, "optical_mass_in_electron_masses": 0.337, "optical_mass_by_axis": {"across c": 0.348, "along c": 0.316}, "unscreened_plasma_energy_eV": 1.41, "states_at_the_fermi_level_per_eV_cm3": 1.1e+21}}, "band_at_the_fermi_surface": {"slope_over_the_undoped_band's": 0.99, "with_only_the_seven_nearest_put_down_to_the_array": 0.99, "with_the_array's_own_slowing": 0.98, "weight_kept_percent": 98, "on_the_dopant_percent": 1.4, "mostly_in_its_shell": "s", "on_the_replaced_atom_when_undoped_percent": 1.5}, "scattering_potential_for_electrons_eV_ang3": 54.0}, "agreement": "The methods agree on the number of free carriers. At the undoped lattice the gap narrows in HSE06, r²SCAN, TASK and LAK. Against the rigid bands', the optical mass changes by no more than 8% in HSE06, r²SCAN, TASK and LAK."}, "run_times": ["PBEsol relaxation of a doped cell in VASP, 6 runs (72 atoms): 338 to 696 s each on 16 vCPUs (AMD EPYC, Intel Xeon).", "r²SCAN relaxation of a doped cell in VASP, 2 runs (72 atoms): 1,141 to 4,192 s each on 32 vCPUs (AMD EPYC, Intel Xeon).", "r²SCAN bands of the doped cell in VASP (72 atoms): 1,663 s on 32 vCPUs (AMD EPYC).", "r²SCAN stress of the doped cell in VASP (72 atoms): 1,592 s on 32 vCPUs (Intel Xeon).", "r²SCAN stress of the undoped cell in VASP (72 atoms): 934 s on 32 vCPUs (AMD EPYC).", "r²SCAN bands of the undoped cell in VASP (72 atoms): 1,562 s on 32 vCPUs (AMD EPYC).", "r²SCAN bands of the undoped cell with carriers in a uniform background in VASP (72 atoms): 929 s on 32 vCPUs (AMD EPYC).", "TASK bands of the doped cell in VASP (72 atoms): 1,043 s on 32 vCPUs (Intel Xeon).", "TASK bands of the undoped cell in VASP (72 atoms): 1,154 s on 32 vCPUs (Intel Xeon).", "TASK bands of the undoped cell with carriers in a uniform background in VASP (72 atoms): 1,130 s on 32 vCPUs (Intel Xeon).", "LAK bands of the doped cell in VASP (72 atoms): 1,916 s on 32 vCPUs (AMD EPYC).", "LAK bands of the undoped cell in VASP (72 atoms): 856 s on 32 vCPUs (AMD EPYC).", "LAK bands of the undoped cell with carriers in a uniform background in VASP (72 atoms): 986 s on 32 vCPUs (AMD EPYC).", "HSE06 bands of the doped cell in VASP (72 atoms): 10,403 s on 32 vCPUs (Intel Xeon).", "HSE06 bands of the undoped cell in VASP (72 atoms): 9,563 s on 32 vCPUs (AMD EPYC).", "HSE06 bands of the undoped cell with carriers in a uniform background in VASP (72 atoms): 7,995 s on 32 vCPUs (AMD EPYC)."]}